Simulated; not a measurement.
{"formula": "Cs2SrGeCl6", "space_group": "Fm-3m", "property": "electric field gradients and quadrupole couplings", "method": {"name": "r²SCAN+rVV10", "program": "dft", "known_error": "In our tests on 74 crystals, 83 quadrupole couplings of various elements lay typically 10% from the measured ones, and within 25% four times in five, though small ones can be far off."}, "notes": ["The gradients are for atoms at rest. Vzz is the tensor's principal value of largest size. A coupling is the size of eQVzz/h, for the isotope's tabulated quadrupole moment Q (Stone, IAEA, INDC(NDS)-0833, 2021).", "The remaining notes are on the crystal's structure and ground state.", "The gap of a halide in r²SCAN+rVV10 is typically 25 to 35% too narrow, by our tests."], "structure": {"cell": {"a": 10.882}, "sites": [["Cs", "8c", 0.25, 0.25, 0.25], ["Sr", "4a", 0, 0, 0], ["Ge", "4b", 0.5, 0.5, 0.5], ["Cl", "24e", 0.2583, 0, 0]], "relaxed_in": "r²SCAN+rVV10", "starting_structure": "a calculated one from the Alexandria database"}, "values": {"sites": {"Cs": {"Vzz_1e21_V_per_m2": 0.0}, "Sr": {"Vzz_1e21_V_per_m2": 0.0}, "Ge": {"Vzz_1e21_V_per_m2": 0.0}, "Cl": {"Vzz_1e21_V_per_m2": 6.55, "asymmetry": 0.0, "Vzz_axis": "along ⟨100⟩ (along its bonds to Ge and Sr)", "isotope": "35Cl", "quadrupole_coupling_size_MHz": 12.9, "highest_NQR_line_MHz": 6.47}}}, "ground_state": {"method": "r²SCAN+rVV10", "program": "dft", "energy_above_hull_meV_per_atom": 46, "magnetic_order": "none"}, "notes_on_the_results": {"notes": ["Among the atoms of Cl, Vzz lies along 3 different directions.", "By Löwdin's projections, Cl's p orbital along the axis of Vzz holds 1.72 electrons, and the two across it 1.87 each on average. These counts move charge from anions to cations, so they compare only between sites with like neighbours, and to about 0.03 electron. In our tests an imbalance of under 0.2 electron followed the gradient poorly."]}, "run_times": {"this_property": ["r²SCAN+rVV10 single point with electric field gradients (10 atoms, 5×5×5 k-mesh): 17 s on 4 vCPUs (Intel Xeon).", "r²SCAN+rVV10 single point (10 atoms, 5×5×5 k-mesh): 19 s on 4 vCPUs (Intel Xeon).", "Together these used 2.4 vCPU-minutes."]}}